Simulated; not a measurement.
{"formula": "Np2PuS6", "space_group": "Immm", "property": "effective masses", "method": {"name": "r²SCAN without spin–orbit coupling or phonons, as the bare bands' conductivity masses, averaged over each edge's carriers at 300 K", "program": "The DFT code and BoltzTraP2 26.3.1", "known_error": "We have no test on magnets or on bands as narrow as its electrons', whose masses depend strongly on the functional, and whose real carriers often hop as small polarons."}, "notes": ["A carrier's mass is the harmonic mean over directions.", "The distance to the next band is the least at one k-point, among the states within 0.1 eV of the edge.", "A density-of-states mass is that of one band with both spins which would hold as many carriers.", "The moments are held in their order, which a real crystal may have lost at 300 K. Another order, even of nearly the same energy, can halve or double a heavy mass.", "Values are capped at 50 mₑ. A heavier mass is only rough, and the interpolation's noise can make it far too light.", "In reality an actinide's 5f bands are much changed by spin–orbit coupling and by correlation, which are left out, so the figures for any edge that is made of them are only a rough guide.", "Coordinates of k are in the reciprocal axes of the conventional cell.", "The remaining notes are on the crystal's structure and ground state.", "A partly filled 5f shell has several states in r²SCAN, and a calculation can end in one that is up to 0.1 eV per atom above the lowest, with another gap and another ranking of the magnetic orders.", "The ground state's moments on neptunium and plutonium are the spins alone, without the orbital moments that spin–orbit coupling brings. The real moments on neptunium and plutonium, and their order, may be quite different, or they may vanish.", "r²SCAN puts the filled 5f levels of neptunium and plutonium too high and the empty ones too low, so the real gap may be much wider than r²SCAN's.", "The ground state's two gaps alone don't show whether spin–orbit coupling has inverted the bands.", "With spin–orbit coupling a gap in r²SCAN is usually too narrow, unless the bands are inverted, so it needn't be nearer the real one than the gap without.", "r²SCAN can choose the wrong magnetic order, or give one to a crystal that really has none."], "caution": "Some of these results are doubtful; see the notes after them.", "values": {"electron_mass_mₑ": 5.4, "electron_masses_by_direction_mₑ": {"along a": 1.9, "along b": "over 50", "along c": "over 50"}, "electron_density_of_states_mass_mₑ": 7.0, "effective_density_of_conduction_states_at_300_K_per_cm3": 4.6e+20, "conduction_bottom_at": "zone-boundary point k = (0.5, 0, 0.5)", "distance_to_the_next_conduction_band_of_its_spin_eV": 0.04, "distance_to_the_conduction_bottom_of_the_other_spin_eV": 1.26, "hole_mass_mₑ": 1.3, "hole_masses_by_direction_mₑ": {"along b": 0.59, "along a": 3.3, "along c": 3.5}, "hole_density_of_states_mass_mₑ": 1.2, "effective_density_of_valence_states_at_300_K_per_cm3": 3.2e+19, "valence_top_at": "zone-boundary point k = (0, 0, 1)", "distance_to_the_next_valence_band_of_its_spin_eV": 0.37, "distance_to_the_valence_top_of_the_other_spin_eV": 0.46}, "structure": {"cell": {"a": 4.545, "b": 6.535, "c": 13.806}, "sites": [["Np", "4i", 0, 0, 0.3334], ["Pu", "2a", 0, 0, 0], ["S", "4h", 0, 0.2454, 0.5], ["S", "8l", 0, 0.2486, 0.1664]], "relaxed_in": "r²SCAN", "starting_structure": "a calculated one from the Alexandria database"}, "ground_state": {"method": "r²SCAN", "program": "dft", "energy_above_hull_meV_per_atom": 26, "magnetic_order": "ferromagnetic"}, "notes_on_the_results": {"notes": ["Spin–orbit coupling, which is left out, takes much of r²SCAN's gap, so the real masses may be far from these, and even several times lighter.", "Electrons, whose edge lies at the zone-boundary point k = (0.5, 0, 0.5): 1.85 mₑ along a, 62 along b and 290 along c, with a harmonic mean of 5.37. Their density-of-states mass, that of one band with both spins which would hold as many carriers as all their valleys do, is 6.97 mₑ. At the edge's own wavevector, the next band of its spin lies 0.21 eV higher. Among the states within 0.1 eV of the edge, that vertical distance falls to about 0.04 eV. The other spin's edge lies about 1.26 eV higher.", "HSE06 puts the conduction bottom at zone-boundary point k = (0, 0.5, 0.5), so the electrons' masses may differ from these.", "The gap of these bands, 0.20 eV, is well under HSE06's, 1.10, so their edges may be other states than the real ones, or have other shapes.", "The remaining notes are on the crystal's structure and ground state.", "The gap depends on the magnetic order: on the k-points of the final runs in r²SCAN, an order with opposed spins at +1.3 meV per Np or Pu atom has a gap about 0.6 eV wider than the given order's."]}, "run_times": {"this_property": ["r²SCAN single point with band energies, 6 runs (9 atoms, 288 k-points, spin-polarised): from 65 s (bands at 50 k-points) to 2.6 min (bands at 320 k-points) on 16 vCPUs (Intel Xeon), summing to 8.8 min.", "BoltzTraP2, band interpolation and Boltzmann transport (9 atoms, 9 bands, 550 irreducible k-points): 7 s on 4 vCPUs (Intel Xeon).", "Together these used 2.4 vCPU-hours."]}}